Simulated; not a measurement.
{"formula": "C16H13FN2O2", "space_group": "P-1", "property": "spin–orbit splittings at the band edges", "method": {"name": "r²SCAN with spin–orbit coupling", "program": "dft", "known_error": "In our tests on 11 semiconductors with no atom heavier than tellurium, r²SCAN's split-off energies were typically 5% under the measured ones (in Carrier and Wei, arXiv:cond-mat/0403409), while its gaps are usually too narrow, and its spin splittings have had only one test against measurement (Sakano et al., arXiv:1205.3005)."}, "notes": ["The bands, and so the gap, were made self-consistent with spin–orbit coupling, with no atom moved.", "The crystal has an inversion, which with time reversal keeps every level twofold, so no band's spins are split.", "Coordinates of k are in the reciprocal axes of the conventional cell.", "The remaining notes are on the crystal's structure and ground state.", "In a crystal of molecules, the gap in r²SCAN+rVV10 was typically 35 to 45% narrower than by G₀W₀ in our tests."], "structure": {"cell": {"a": 8.599, "b": 8.771, "c": 9.615, "alpha": 71.21, "beta": 74.67, "gamma": 75.36}, "sites": [["C", "2i", 0.0119, 0.0471, 0.2211], ["C", "2i", 0.0266, 0.284, 0.9456], ["C", "2i", 0.0887, 0.6613, 0.5442], ["C", "2i", 0.0962, 0.691, 0.9328], ["C", "2i", 0.1049, 0.8094, 0.7948], ["C", "2i", 0.134, 0.0267, 0.0983], ["C", "2i", 0.1448, 0.1412, 0.9602], ["C", "2i", 0.2201, 0.6397, 0.612], ["C", "2i", 0.2391, 0.7801, 0.6616], ["C", "2i", 0.3202, 0.4888, 0.6419], ["C", "2i", 0.3146, 0.3252, 0.1677], ["C", "2i", 0.3444, 0.4577, 0.2236], ["C", "2i", 0.3549, 0.1562, 0.2745], ["C", "2i", 0.4062, 0.7435, 0.6982], ["C", "2i", 0.4752, 0.8798, 0.6954], ["C", "2i", 0.497, 0.5909, 0.7257], ["H", "2i", 0.0066, 0.9508, 0.3256], ["H", "2i", 0.0307, 0.3757, 0.8381], ["H", "2i", 0.1863, 0.5782, 0.9448], ["H", "2i", 0.187, 0.3492, 0.1561], ["H", "2i", 0.2067, 0.3496, 0.5789], ["H", "2i", 0.2401, 0.1166, 0.8668], ["H", "2i", 0.2302, 0.8931, 0.57], ["H", "2i", 0.2458, 0.4817, 0.3173], ["H", "2i", 0.2703, 0.1493, 0.3833], ["H", "2i", 0.344, 0.5752, 0.1373], ["H", "2i", 0.3425, 0.0584, 0.2337], ["H", "2i", 0.3867, 0.2477, 0.64], ["H", "2i", 0.3913, 0.3276, 0.0562], ["O", "2i", 0.3984, 0.0211, 0.6619], ["O", "2i", 0.4506, 0.4613, 0.7085], ["N", "2i", 0.0224, 0.3166, 0.512], ["N", "2i", 0.3079, 0.3552, 0.612], ["F", "2i", 0.2485, 0.8874, 0.115]], "relaxed_in": "r²SCAN+rVV10", "starting_structure": "a measured one from the Crystallography Open Database"}, "values": {"r²SCAN_gap_without_the_coupling_eV": 2.62, "r²SCAN_gap_with_the_coupling_eV": 2.62, "valence_top_at": "zone-boundary point k = (0, 0.5, 0.5)", "conduction_bottom_at": "near k = (0.31, 0.21, 0.27)", "valence_spin_splitting_meV": 0, "valence_spin_splitting_coefficient_α_eV_Å": 0, "conduction_spin_splitting_meV": 0, "conduction_spin_splitting_coefficient_α_eV_Å": 0}, "ground_state": {"method": "r²SCAN+rVV10", "program": "dft", "energy_above_hull_meV_per_atom": 260, "magnetic_order": "none"}, "notes_on_the_results": {"notes": ["Without the coupling, neither edge is a threefold level that lies clear of the other bands, so no split-off energy is given.", "The remaining notes are on the crystal's structure and ground state.", "Its volume ends 7% smaller than in the measured structure from which it began. The calculation leaves out thermal and zero-point expansion."]}, "run_times": {"this_property": ["r²SCAN single point, 2 runs (68 atoms): 8 s (18 k-points) and 22 s (72 k-points) on 16 vCPUs (AMD EPYC).", "r²SCAN single point with band energies, 3 runs (68 atoms, 18 k-points): from 14 s (bands at 30 k-points) to 23 s (bands at 97 k-points) on 16 vCPUs (AMD EPYC), summing to 55 s.", "r²SCAN+SOC single point with band energies (68 atoms, 18 k-points, with a search for the band edges over many further k-points): 58 s on 16 vCPUs (Intel Xeon).", "Together these used 38 vCPU-minutes."]}}